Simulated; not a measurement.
{"formula": "InSnS2Br", "space_group": "P2_1/m", "property": "Bader charges", "method": {"name": "r²SCAN+rVV10, with Bader's analysis of the density", "program": "our DFT code", "known_error": "In our tests on over 100 crystals, our DFT code's and VASP's mean charges of an element differed by 0.01 e in the median, and by about 0.3 e at most, in perchlorates, where our DFT code's match a calculation with all the electrons."}, "notes": ["A Bader charge is not an oxidation state: in a salt it's usually smaller, and in an alloy it also counts how the atoms share the space.", "Our own script averages the atoms' charges, and gives any maximum of the density on a bond between two like atoms of a non-metal or metalloid to those atoms.", "The values leave out spin–orbit coupling.", "The remaining notes are on the crystal's structure and ground state.", "The gap in r²SCAN+rVV10 is typically 20 to 30% too narrow, by our tests."], "structure": {"cell": {"a": 6.381, "b": 5.474, "c": 7.972, "beta": 83.79}, "sites": [["In", "2e", 0.1035, 0.25, 0.1361], ["Sn", "2e", 0.2331, 0.25, 0.591], ["S", "2e", 0.9007, 0.25, 0.4189], ["S", "2e", 0.9511, 0.25, 0.8644], ["Br", "2e", 0.4913, 0.25, 0.1771]], "relaxed_in": "r²SCAN+rVV10", "starting_structure": "a calculated one from the Alexandria database"}, "values": {"mean_charges_e": {"In": 1.41, "Sn": 1.08, "S": -0.96, "Br": -0.57}, "mean_basin_volumes_Å3": {"In": 17.1, "Sn": 28.1, "S": 27.7, "Br": 37.9}}, "ground_state": {"method": "r²SCAN+rVV10", "program": "our DFT code", "energy_above_hull_meV_per_atom": 48, "magnetic_order": "none"}, "run_times": {"this_property": ["Our DFT code, r²SCAN+rVV10 single point with Bader charges (10 atoms, 150 k-points): 14 s on 16 vCPUs (Intel Xeon)."]}}